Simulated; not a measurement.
{"material": "amorphous SiO₂/largely crystalline HfO₂ with an oxide layer of Ga, at 10.9×10¹⁴ cations/cm²", "family": "thinner and thicker dipole layers between amorphous silica and largely crystalline hafnia", "design": {"dopant": "Ga", "codopant": null, "share": 50, "cations": 12}, "added_cations_1e14_per_cm2": {"Ga": 10.88}, "method": "Learned potentials made this structure. NEP89 quenched the two films, and PET-MAD relaxed them, and then, with every mass set to 25 u, melted the middle of the stack at 5000 K, held it at 3200 K for 4.5 ps, cooled it to 1400 K in 9 ps and then to 100 K, and relaxed it. r²SCAN at 500 eV (PAW, Γ point, dipole correction) then relaxed it for up to 12 steps, towards 0.12 eV/Å. Atoms tagged 0 stayed where the potentials put them, and those tagged 2 moved as one body. The undoped stacks' and crystalline oxides' values were calculated beforehand in the DFT code, with the same PAW files. A threshold shift is the vacuum step of a blank, which is the same stack with a layer of HfO₂, less this stack's. The blank's layer has as many cations as this one. What HSE06 adds to the blank is taken from a blank with eight. No cell was tested for whether bonds still join the silica to the hafnia.", "check_against_measurements": "At this dose the method failed its check. With La, Al and Y, mean shifts from the blank were 0.37 V off, where predicting no shift gives 0.29, though the three came out in the measured order. From the stack with no layer, which wasn't the check's zero, they were 0.20 V off. The measured values were interpolated or scaled from other doses, and the other elements and quantities are unchecked at this one. No measured shift was compared for Ga.", "limits": "There is no silicon channel, gate metal or fixed charge, and the layer was put at the interface by hand. The potentials have no explicit long-range electrostatics. PET-MAD's energies favour large dipoles more than r²SCAN's do, so it probably exaggerates differences between layers. The slab's free faces can set its gap. The melt's height is fixed by an assumed volume for each oxide, which the added thickness mostly repeats.", "note": "This is one small glass. Its step scatters from glass to glass by 0.6 to 1.2 V, depending on the layer, so only the mean of many is a prediction. A state's shares are as the DFT code divides it among the atoms, and another division would give other shares.", "zero_of_the_shifts": "The blank only adds HfO₂ to HfO₂, which should shift nothing, yet its vacuum step lies 0.41 ± 0.05 V from that of the stack with no layer, for an unknown cause. So the zero of these shifts is unsure by about that much, and those from the blank were mostly more negative than the measured ones.", "threshold_shift_of_all_cells_V": {"mean": 0.132, "standard_error": 0.076, "cells": 128, "mean_from_the_stack_with_no_layer": 0.542}, "r2SCAN": {"vacuum_step_hafnia_less_silica_eV": -1.673, "slab_gap_eV": 3.869, "highest_filled_state_shares": {"O": 0.94, "Si": 0.0, "Hf": 0.01, "Ga": 0.05}, "lowest_empty_state_shares": {"O": 0.58, "Si": 0.03, "Hf": 0.12, "Ga": 0.28}, "threshold_shift_V": -0.166, "largest_force_left_eV_per_angstrom": 0.239, "dopants": {"Ga": {"effective_coordination_number": 4.34, "oxygen_bond_angstrom": 1.884, "share_of_its_oxygens_on_Si": 0.17, "share_of_its_oxygens_on_Hf": 0.74}}, "Si_O_Si_bridges": 44, "oxygens_on_one_Si": 8, "O_O_bonds": 0}, "structure_from_the_learned_potentials": {"cell_angstrom": [10.5, 10.5, 30.0], "elements": "O O O O O Si Si O O O O O O O Si O O Si O O O Si Si Si Si O O Si O O O Si O Si O O O O O O O Si O O O Si O Si O O Si Si O O Si O Si O O Si Si O O O Si O Si O O Si O Si O O O O Hf Hf O Hf Hf O O O O O O O O Hf O O Hf Hf O Hf O Hf Hf O O O Hf O Hf Hf O Hf O Hf O O O O Hf O Hf Hf O Hf O Hf O Hf O O O O O O O O O O O O O O O Hf Hf Hf O O O Ga Ga O Ga O O O Ga Ga O Ga Ga O O Ga O O Ga O O O O O Ga Ga O Ga O O", "tags": "000100001100000111100001011101001111100100100110101111101101001110011110211212212211111222212122211111211222112122121222111211122212112221212112111111111111111111111111111111", "positions_angstrom": [[8.595, 2.858, 5.426], [7.49, 2.323, 7.736], [4.572, 2.184, 8.021], [4.653, 8.829, 13.424], [8.938, 7.068, 8.678], [7.246, 3.088, 6.327], [4.482, 1.883, 6.432], [7.182, 4.684, 6.61], [5.486, 2.769, 12.9], [3.48, 8.646, 10.931], [0.291, 10.341, 8.091], [3.583, 8.041, 5.974], [9.866, 8.601, 6.385], [5.073, 6.066, 6.538], [10.054, 2.414, 6.028], [8.777, 3.779, 9.514], [2.679, 3.816, 12.921], [4.74, 1.752, 9.583], [2.085, 0.149, 10.136], [5.875, 2.416, 5.747], [7.478, 7.368, 6.576], [3.532, 6.531, 6.578], [8.811, 2.454, 8.658], [7.945, 0.116, 13.461], [6.568, 6.095, 7.113], [6.076, 2.307, 10.32], [3.329, 0.331, 12.393], [2.498, 1.223, 11.282], [2.935, 6.519, 8.099], [3.225, 4.942, 10.367], [10.207, 0.818, 5.69], [3.209, 9.513, 6.562], [4.331, 5.871, 12.71], [9.056, 8.544, 11.45], [7.942, 3.207, 11.969], [1.243, 1.908, 12.004], [8.984, 1.15, 9.577], [2.65, 5.409, 5.765], [6.499, 6.269, 8.734], [3.488, 2.253, 10.506], [4.184, 0.282, 6.186], [2.167, 3.931, 6.306], [0.957, 5.922, 9.676], [8.343, 9.506, 8.203], [10.048, 2.59, 7.638], [7.689, 6.769, 9.74], [7.053, 0.763, 12.276], [9.527, 10.202, 9.1], [7.765, 5.628, 10.872], [0.786, 3.398, 5.602], [3.062, 5.138, 12.023], [1.468, 2.791, 13.379], [9.925, 9.444, 10.437], [9.995, 7.258, 11.678], [0.454, 6.04, 11.231], [2.064, 4.099, 7.94], [3.36, 9.725, 9.692], [0.147, 3.557, 13.847], [1.741, 9.798, 5.966], [8.65, 4.295, 11.021], [8.673, 8.107, 7.408], [3.147, 9.31, 8.164], [10.109, 4.691, 11.537], [4.89, 1.386, 15.466], [3.318, 9.203, 12.485], [3.262, 2.797, 5.901], [2.335, 5.307, 9.011], [7.659, 8.104, 10.694], [4.723, 0.125, 9.677], [6.601, 2.271, 11.863], [8.777, 9.366, 12.815], [0.245, 10.005, 6.5], [3.962, 2.698, 24.507], [5.019, 2.548, 20.896], [5.474, 9.104, 16.694], [1.52, 2.698, 24.568], [6.528, 2.296, 19.271], [2.67, 4.447, 24.142], [9.17, 7.947, 22.553], [1.315, 9.766, 18.675], [0.081, 6.196, 23.043], [9.211, 9.702, 24.503], [5.312, 6.11, 20.778], [3.149, 9.897, 15.545], [2.734, 0.744, 18.196], [10.13, 9.629, 20.924], [2.852, 8.188, 18.41], [9.21, 2.701, 24.506], [6.769, 2.699, 24.56], [2.669, 0.947, 24.141], [6.45, 0.95, 22.742], [5.135, 3.893, 18.755], [7.916, 4.449, 24.134], [4.051, 4.387, 20.451], [1.52, 9.695, 24.566], [0.083, 2.699, 23.037], [9.172, 0.955, 22.55], [9.393, 0.986, 20.375], [1.107, 4.688, 16.705], [4.971, 9.728, 20.911], [7.819, 2.463, 20.788], [9.844, 3.683, 16.282], [2.669, 7.946, 24.143], [10.396, 4.764, 18.416], [3.838, 0.765, 20.281], [5.331, 6.199, 23.033], [6.445, 4.45, 22.744], [7.916, 7.948, 24.135], [2.758, 3.403, 16.486], [1.167, 4.824, 19.988], [3.922, 0.95, 22.556], [1.133, 6.439, 15.899], [6.769, 6.2, 24.559], [3.962, 9.702, 24.513], [6.613, 9.508, 18.583], [3.921, 7.953, 22.556], [2.944, 1.338, 16.202], [7.919, 0.95, 24.133], [1.198, 0.948, 22.752], [0.085, 9.697, 23.036], [2.708, 6.1, 20.61], [6.523, 6.293, 19.07], [0.816, 9.349, 16.638], [5.332, 2.699, 23.034], [9.286, 7.75, 15.388], [7.439, 3.727, 14.858], [1.905, 1.79, 14.589], [1.196, 4.45, 22.756], [1.522, 6.196, 24.574], [3.965, 6.199, 24.51], [7.726, 7.848, 19.642], [6.77, 9.7, 24.561], [7.733, 0.365, 19.485], [2.035, 8.622, 13.284], [9.167, 4.455, 22.551], [3.918, 4.453, 22.553], [9.211, 6.198, 24.515], [2.476, 9.704, 20.434], [1.198, 7.943, 22.754], [1.803, 8.24, 15.22], [5.331, 9.7, 23.038], [3.679, 7.968, 20.358], [5.291, 8.051, 19.063], [6.447, 7.95, 22.744], [7.966, 9.05, 17.172], [9.154, 2.95, 14.702], [8.762, 4.024, 20.846], [0.069, 0.785, 18.85], [9.479, 7.872, 20.411], [7.839, 4.901, 19.629], [5.305, 0.739, 18.815], [1.752, 6.094, 12.175], [4.225, 7.8, 17.229], [6.746, 5.274, 15.71], [8.778, 1.198, 14.29], [8.725, 4.23, 17.708], [4.094, 4.522, 17.285], [5.114, 4.36, 15.666], [2.451, 3.281, 20.331], [5.013, 9.976, 15.066], [7.68, 2.762, 17.811], [2.422, 5.071, 18.278], [4.742, 7.012, 14.026], [10.394, 8.136, 18.749], [6.9, 9.84, 14.521], [7.649, 5.704, 17.235], [10.325, 6.183, 20.904], [6.45, 6.894, 14.816], [7.562, 8.327, 15.429], [9.731, 8.346, 17.05], [10.358, 3.017, 20.806], [5.693, 2.9, 14.673], [3.597, 7.279, 15.486], [5.023, 6.153, 17.562]]}, "structure_after_r2SCAN": {"cell_angstrom": [10.5, 10.5, 30.0], "elements": "O O O O O Si Si O O O O O O O Si O O Si O O O Si Si Si Si O O Si O O O Si O Si O O O O O O O Si O O O Si O Si O O Si Si O O Si O Si O O Si Si O O O Si O Si O O Si O Si O O O O Hf Hf O Hf Hf O O O O O O O O Hf O O Hf Hf O Hf O Hf Hf O O O Hf O Hf Hf O Hf O Hf O O O O Hf O Hf Hf O Hf O Hf O Hf O O O O O O O O O O O O O O O Hf Hf Hf O O O Ga Ga O Ga O O O Ga Ga O Ga Ga O O Ga O O Ga O O O O O Ga Ga O Ga O O", "tags": "000100001100000111100001011101001111100100100110101111101101001110011110211212212211111222212122211111211222112122121222111211122212112221212112111111111111111111111111111111", "positions_angstrom": [[8.595, 2.858, 5.426], [7.49, 2.323, 7.736], [4.572, 2.184, 8.021], [4.727, 8.829, 13.293], [8.938, 7.068, 8.678], [7.246, 3.088, 6.327], [4.482, 1.883, 6.432], [7.182, 4.684, 6.61], [5.559, 2.561, 12.788], [3.516, 8.641, 10.861], [0.291, 10.341, 8.091], [3.583, 8.041, 5.974], [9.866, 8.601, 6.385], [5.073, 6.066, 6.538], [10.054, 2.414, 6.028], [8.818, 3.797, 9.49], [2.896, 3.767, 12.914], [4.803, 1.744, 9.554], [2.13, 0.189, 10.097], [5.875, 2.416, 5.747], [7.478, 7.368, 6.576], [3.532, 6.531, 6.578], [8.811, 2.454, 8.658], [8.075, 0.089, 13.323], [6.568, 6.095, 7.113], [6.177, 2.282, 10.223], [3.397, 0.343, 12.328], [2.564, 1.251, 11.236], [2.935, 6.519, 8.099], [3.255, 4.903, 10.316], [10.207, 0.818, 5.69], [3.209, 9.513, 6.562], [4.441, 5.869, 12.524], [9.122, 8.491, 11.429], [8.005, 3.158, 11.922], [1.329, 1.977, 11.963], [8.994, 1.153, 9.582], [2.65, 5.409, 5.765], [6.499, 6.269, 8.734], [3.578, 2.268, 10.489], [4.184, 0.282, 6.186], [2.167, 3.931, 6.306], [0.961, 5.877, 9.7], [8.343, 9.506, 8.203], [10.048, 2.59, 7.638], [7.697, 6.756, 9.736], [7.232, 0.671, 12.071], [9.527, 10.202, 9.1], [7.789, 5.608, 10.866], [0.786, 3.398, 5.602], [3.155, 5.09, 11.961], [1.676, 2.757, 13.363], [9.954, 9.415, 10.409], [10.067, 7.216, 11.662], [0.501, 5.975, 11.263], [2.064, 4.099, 7.94], [3.396, 9.745, 9.662], [0.467, 3.635, 13.988], [1.741, 9.798, 5.966], [8.682, 4.285, 11.001], [8.673, 8.107, 7.408], [3.147, 9.31, 8.164], [10.124, 4.647, 11.595], [4.978, 1.371, 15.389], [3.381, 9.218, 12.396], [3.262, 2.797, 5.901], [2.335, 5.307, 9.011], [7.698, 8.074, 10.715], [4.773, 0.12, 9.651], [6.708, 2.172, 11.753], [8.907, 9.298, 12.804], [0.245, 10.005, 6.5], [4.111, 2.581, 24.244], [5.038, 2.433, 20.617], [5.727, 8.912, 16.378], [1.669, 2.58, 24.305], [6.625, 2.214, 19.047], [2.819, 4.329, 23.879], [9.319, 7.829, 22.29], [1.352, 9.647, 18.582], [0.23, 6.079, 22.78], [9.36, 9.584, 24.241], [5.504, 5.979, 20.546], [3.325, 9.828, 15.505], [2.808, 0.689, 18.152], [10.35, 9.529, 20.618], [3.021, 8.241, 18.172], [9.359, 2.584, 24.243], [6.918, 2.582, 24.298], [2.818, 0.829, 23.878], [6.598, 0.832, 22.48], [5.226, 3.86, 18.506], [8.065, 4.331, 23.872], [4.189, 4.328, 20.22], [1.669, 9.578, 24.304], [0.232, 2.581, 22.775], [9.321, 0.838, 22.287], [9.507, 0.932, 20.145], [1.093, 4.614, 16.131], [5.178, 9.64, 20.63], [7.89, 2.48, 20.56], [9.796, 3.592, 16.075], [2.818, 7.828, 23.881], [10.511, 4.826, 17.95], [3.977, 0.64, 19.982], [5.48, 6.082, 22.77], [6.594, 4.332, 22.481], [8.065, 7.83, 23.873], [2.821, 3.304, 16.329], [1.401, 5.157, 19.339], [4.071, 0.832, 22.293], [1.083, 6.393, 15.377], [6.918, 6.082, 24.296], [4.111, 9.584, 24.25], [6.788, 9.464, 18.457], [4.07, 7.835, 22.294], [3.047, 1.266, 16.145], [8.068, 0.832, 23.87], [1.347, 0.83, 22.489], [0.234, 9.579, 22.774], [2.963, 6.145, 20.198], [6.654, 6.197, 18.816], [0.903, 9.262, 16.479], [5.481, 2.581, 22.772], [9.09, 7.596, 15.372], [7.495, 3.703, 14.612], [2.039, 1.645, 14.485], [1.345, 4.332, 22.493], [1.671, 6.079, 24.311], [4.114, 6.082, 24.247], [7.856, 7.79, 19.423], [6.919, 9.582, 24.298], [7.767, 0.338, 19.438], [2.088, 8.649, 13.168], [9.316, 4.337, 22.288], [4.067, 4.335, 22.291], [9.36, 6.081, 24.252], [2.623, 9.598, 20.278], [1.346, 7.826, 22.492], [1.922, 8.183, 15.075], [5.48, 9.582, 22.775], [3.886, 7.957, 20.093], [5.459, 7.972, 18.791], [6.596, 7.832, 22.482], [8.169, 9.307, 17.061], [9.222, 2.939, 14.475], [8.993, 3.937, 20.556], [0.096, 0.656, 18.56], [9.591, 7.772, 20.177], [8.114, 4.906, 19.355], [5.422, 0.639, 18.505], [1.812, 5.985, 12.19], [4.358, 7.736, 16.997], [6.827, 5.27, 15.425], [8.967, 1.206, 14.04], [8.779, 4.211, 17.507], [4.128, 4.548, 17.009], [5.166, 4.364, 15.417], [2.466, 3.555, 19.762], [5.119, 10.0, 14.899], [7.767, 2.7, 17.617], [2.457, 5.379, 17.605], [4.839, 6.996, 13.843], [10.528, 7.957, 18.518], [6.992, 9.928, 14.393], [7.66, 5.626, 17.001], [10.497, 6.107, 20.616], [6.522, 6.87, 14.558], [7.458, 8.376, 15.412], [9.781, 8.347, 16.855], [10.456, 2.758, 20.608], [5.753, 2.86, 14.533], [3.677, 7.184, 15.301], [5.131, 6.103, 17.362]]}, "run_times": ["melt and quench of 2 cells with the learned potential PET-MAD, 64 runs (174 atoms): 2,351 to 6,699 s each on 4 vCPUs (AMD EPYC, Intel Xeon).", "r²SCAN relaxation, 128 runs (174 atoms): 99 to 1,350 s each on 16 vCPUs (AMD EPYC, Intel Xeon).", "HSE06 single point, 4 runs (174 atoms): 418 to 975 s each on 16 vCPUs (AMD EPYC, Intel Xeon)."]}